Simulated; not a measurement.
{"material": "Pd(001) on La₂O₃(0001) (A-type sesquioxide structure)", "family": "metal films on oxides and halides", "design": {"metal": "Pd(001)", "substrate": "La2O3(0001)"}, "interface": "Pd(001) on La₂O₃(0001) (A-type sesquioxide structure)", "metal_structure": "fcc", "model": "A clean film on a clean face, at 0 K. It is strained to a common cell with at least six of its atoms to a layer, and never to a smaller one or a multiple of that, even where the two lattices match, so it usually meets the face at many different sites. The work of adhesion is the work to part them, or twice the metal's surface energy if that is less. The contact angle follows from it by the Young–Dupré equation.", "method": "r²SCAN+rVV10 with PAW at 450 eV, in the DFT code. The learned potential PET-MAD searched for the face's reconstruction and the film's placing, and DFT relaxed the lowest that it found, with the ceramic's lower half held and the film's outer layers rigid. There is no dipole correction. Each material's crystal and surface energy, and an insulator's band edges, were calculated once beforehand, and aren't among this design's timed runs.", "check_against_measurements": {"summary": "The work of adhesion was compared with published wetting, mostly read at second hand (Harding 1970, Ogino 1973, Li 1992, Gladkikh 2015, and others). Nearly all is of liquid drops, whose works were divided by 0.78, the median ratio of the liquids' measured tensions to the calculated surface energies. On 46 pairs, changes were 0.73 J/m² off, against 0.84 for predicting none, but changes of substrate alone were no better than predicting none, and Fe, Co and Ni on silica came out about 1 J/m² too low. So the least change is supported only for a change of metal. A single contact angle, fitted to all pairs, does better, at 0.60. Pairs that reacted in the laboratory were left out, though some are allowed here, such as Ti on MgO. The angle was not scored, and the height and the barrier are unchecked. Three pairs that were found later, on Y₂O₃ and BaTiO₃, were missed by 0.4 to 0.6 J/m², and leave those figures nearly as they are. Only 16 of the listed crystals were compared, so the rest are unchecked, as are films of Sb, Bi and compounds.", "properties": {"work of adhesion": {"bar": "missed, with an error in a change of 0.73 J/m² where at most 0.45 was allowed, and 73% of signs right where 80% were needed", "least_change_taken_as_resolved": "0.8 J/m²"}}, "failed": {"a work of adhesion's change between two substrates": "an error in a change of 0.68 J/m², against a bar of 0.45 and 0.60 for predicting no change"}}, "known_limit": "The work to part is the strained film's, while the metal's surface energy is the unstrained one. The contact angle, the cap on the work of adhesion and any interface energy therefore mix the two, and may be biased where the strain changes the film's area by over 5%, as it does in this cell. The size of that bias wasn't calculated.", "work_of_adhesion_J_per_m2": 1.4, "work_to_part_J_per_m2": 1.4, "work_to_part_before_sides_relax_J_per_m2": 1.61, "work_to_part_by_PET_MAD_J_per_m2": 0.97, "given_back_as_sides_relax_J_per_m2": {"film": 0.05, "ceramic": 0.17}, "contact_angle_degrees": 110, "metal_surface_energy_J_per_m2": 2.1, "ceramic_surface_energy_mean_of_both_faces_J_per_m2": 0.98, "first_layer_above_highest_ceramic_atom_angstrom": 1.92, "first_layer_to_nearest_ceramic_atom": {"Pd–O": {"least_angstrom": 2.1, "mean_angstrom": 2.58, "film_atoms": 15, "film_atoms_near_the_least": 7, "near_means_within_angstrom": 0.35}, "Pd–La": {"least_angstrom": 2.89, "mean_angstrom": 3.15, "film_atoms": 15, "film_atoms_near_the_least": 9, "near_means_within_angstrom": 0.35}}, "in_the_top_angstrom_of_a_cell_of_the_bare_face": "1 O and 1 La", "area_angstrom2": 106.9, "film_principal_strains": [-0.0109, -0.0482], "angle_as_laid_between_film_shortest_in_plane_bond_and_face_shortest_repeat_degrees": 0.0, "k_mesh": [3, 2, 1], "electron_barrier_with_HSE06_edges_eV": 2.67, "ceramic_HSE06_gap_on_its_mesh_eV": 5.29, "barrier_range_over_the_middle_atoms_eV": 0.4, "barrier_definition": "The bulk's HSE06 conduction edge, lined up on the electrostatic potential at the slab's middle atoms, less the slab's r²SCAN+rVV10 Fermi level. The range is the span of those atoms' line-ups. That span is between single sites of a thin, relaxed slab, and isn't the mean's error. In 173 test designs the innermost atoms alone moved the mean by at most about 0.25 eV.", "bulk_HSE06_and_r2SCAN_edges_seconds_on_16_CPUs": 53, "structure_relaxed_by_PET_MAD": {"cell_angstrom": [[7.857, 0.0, 0.0], [0.0, 13.609, 0.0], [0.0, 0.0, 29.65]], "elements": ["O", "O", "O", "O", "O", "O", "O", "O", "La", "La", "La", "La", "La", "La", "La", "La", "O", "O", "O", "O", "O", "O", "O", "O", "La", "La", "La", "La", "La", "La", "La", "La", "O", "O", "O", "O", "O", "O", "O", "O", "O", "O", "O", "O", "O", "O", "O", "O", "La", "La", "La", "La", "La", "La", "La", "La", "O", "O", "O", "O", "O", "O", "O", "O", "La", "La", "La", "La", "La", "La", "La", "La", "O", "O", "O", "O", "O", "O", "O", "O", "Pd", "Pd", "Pd", "Pd", "Pd", "Pd", "Pd", "Pd", "Pd", "Pd", "Pd", "Pd", "Pd", "Pd", "Pd", "Pd", "Pd", "Pd", "Pd", "Pd", "Pd", "Pd", "Pd", "Pd", "Pd", "Pd", "Pd", "Pd", "Pd", "Pd", "Pd", "Pd", "Pd", "Pd", "Pd", "Pd", "Pd", "Pd", "Pd", "Pd", "Pd", "Pd", "Pd", "Pd", "Pd", "Pd", "Pd", "Pd", "Pd", "Pd", "Pd", "Pd", "Pd", "Pd", "Pd", "Pd", "Pd", "Pd", "Pd", "Pd"], "positions_angstrom": [[0.006, 2.272, 5.5], [3.934, 2.272, 5.5], [1.97, 5.675, 5.5], [0.006, 9.077, 5.5], [5.898, 5.675, 5.5], [3.934, 9.077, 5.5], [1.97, 12.479, 5.5], [5.898, 12.479, 5.5], [1.982, 1.147, 6.103], [5.91, 1.147, 6.103], [3.946, 4.549, 6.103], [1.982, 7.951, 6.103], [0.018, 4.549, 6.103], [5.91, 7.951, 6.103], [3.946, 11.354, 6.103], [0.018, 11.354, 6.103], [7.838, 13.595, 7.606], [3.91, 13.595, 7.606], [1.945, 3.388, 7.606], [7.838, 6.79, 7.606], [5.874, 3.388, 7.606], [3.91, 6.79, 7.606], [1.945, 10.192, 7.606], [5.874, 10.192, 7.606], [0.004, 2.271, 9.084], [3.933, 2.271, 9.084], [1.968, 5.673, 9.084], [0.004, 9.076, 9.084], [5.897, 5.673, 9.084], [3.933, 9.076, 9.084], [1.968, 12.478, 9.084], [5.897, 12.478, 9.084], [1.964, 1.134, 9.743], [5.893, 1.134, 9.743], [3.929, 4.536, 9.743], [1.964, 7.939, 9.743], [-0.0, 4.536, 9.743], [5.893, 7.939, 9.743], [3.929, 11.341, 9.743], [-0.0, 11.341, 9.743], [-0.005, 2.318, 11.568], [3.927, 2.235, 11.429], [1.954, 5.663, 11.622], [-0.003, 9.122, 11.47], [5.899, 5.657, 11.595], [3.939, 9.063, 11.529], [1.984, 12.464, 11.519], [5.884, 12.463, 11.496], [1.97, 1.155, 12.181], [5.874, 1.14, 12.2], [3.93, 4.43, 12.236], [1.927, 7.973, 12.2], [-0.008, 4.554, 12.3], [5.925, 7.942, 12.199], [3.939, 11.324, 12.189], [-0.006, 11.379, 12.164], [7.867, -0.024, 13.692], [3.923, 0.014, 13.727], [2.206, 3.159, 13.678], [7.833, 7.184, 13.61], [5.626, 3.15, 13.662], [3.97, 6.818, 13.997], [2.004, 10.219, 13.677], [5.932, 10.3, 13.74], [7.864, 2.291, 15.254], [3.934, 2.204, 15.261], [1.985, 5.706, 15.366], [7.846, 9.145, 15.118], [5.845, 5.749, 15.415], [3.91, 9.076, 15.372], [2.013, 12.513, 15.107], [5.959, 12.437, 15.31], [1.87, 1.065, 15.965], [5.974, 1.076, 15.93], [3.907, 4.461, 15.979], [1.884, 8.012, 15.922], [7.832, 4.604, 14.89], [5.949, 8.08, 16.01], [3.929, 11.389, 15.917], [7.988, 11.396, 15.901], [11.666, 22.663, 18.215], [11.566, 20.01, 18.163], [11.609, 17.348, 17.974], [11.651, 14.496, 18.138], [11.394, 25.384, 17.956], [9.125, 22.054, 17.915], [8.968, 19.448, 18.1], [8.993, 16.81, 18.075], [9.072, 14.053, 17.923], [8.753, 24.809, 17.884], [14.294, 22.478, 17.962], [14.214, 19.761, 18.173], [14.248, 17.105, 18.084], [14.267, 14.423, 17.969], [14.025, 25.235, 18.161], [12.814, 23.951, 20.203], [12.951, 21.213, 20.184], [12.89, 18.478, 20.173], [12.899, 15.795, 20.129], [12.921, 13.073, 20.143], [10.149, 23.89, 20.074], [10.304, 21.148, 20.21], [10.288, 18.383, 20.176], [10.283, 15.671, 20.146], [10.306, 12.94, 20.115], [7.559, 23.764, 20.094], [7.715, 21.103, 20.123], [7.66, 18.332, 20.174], [7.655, 15.594, 20.123], [7.703, 12.917, 20.039], [11.581, 22.506, 22.204], [11.581, 19.784, 22.204], [11.581, 17.062, 22.204], [11.581, 14.34, 22.204], [11.581, 25.228, 22.204], [8.962, 22.506, 22.204], [8.962, 19.784, 22.204], [8.962, 17.062, 22.204], [8.962, 14.34, 22.204], [8.962, 25.228, 22.204], [14.2, 22.506, 22.204], [14.2, 19.784, 22.204], [14.2, 17.062, 22.204], [14.2, 14.34, 22.204], [14.2, 25.228, 22.204], [12.891, 23.867, 24.15], [12.891, 21.145, 24.15], [12.891, 18.423, 24.15], [12.891, 15.701, 24.15], [12.891, 12.979, 24.15], [10.272, 23.867, 24.15], [10.272, 21.145, 24.15], [10.272, 18.423, 24.15], [10.272, 15.701, 24.15], [10.272, 12.979, 24.15], [7.652, 23.867, 24.15], [7.652, 21.145, 24.15], [7.652, 18.423, 24.15], [7.652, 15.701, 24.15], [7.652, 12.979, 24.15]]}, "structure_relaxed_by_DFT": {"cell_angstrom": [[7.857, 0.0, 0.0], [0.0, 13.609, 0.0], [0.0, 0.0, 29.65]], "elements": ["O", "O", "O", "O", "O", "O", "O", "O", "La", "La", "La", "La", "La", "La", "La", "La", "O", "O", "O", "O", "O", "O", "O", "O", "La", "La", "La", "La", "La", "La", "La", "La", "O", "O", "O", "O", "O", "O", "O", "O", "O", "O", "O", "O", "O", "O", "O", "O", "La", "La", "La", "La", "La", "La", "La", "La", "O", "O", "O", "O", "O", "O", "O", "O", "La", "La", "La", "La", "La", "La", "La", "La", "O", "O", "O", "O", "O", "O", "O", "O", "Pd", "Pd", "Pd", "Pd", "Pd", "Pd", "Pd", "Pd", "Pd", "Pd", "Pd", "Pd", "Pd", "Pd", "Pd", "Pd", "Pd", "Pd", "Pd", "Pd", "Pd", "Pd", "Pd", "Pd", "Pd", "Pd", "Pd", "Pd", "Pd", "Pd", "Pd", "Pd", "Pd", "Pd", "Pd", "Pd", "Pd", "Pd", "Pd", "Pd", "Pd", "Pd", "Pd", "Pd", "Pd", "Pd", "Pd", "Pd", "Pd", "Pd", "Pd", "Pd", "Pd", "Pd", "Pd", "Pd", "Pd", "Pd", "Pd", "Pd"], "positions_angstrom": [[0.006, 2.272, 5.5], [3.934, 2.272, 5.5], [1.97, 5.675, 5.5], [0.006, 9.077, 5.5], [5.898, 5.675, 5.5], [3.934, 9.077, 5.5], [1.97, 12.479, 5.5], [5.898, 12.479, 5.5], [1.982, 1.147, 6.103], [5.91, 1.147, 6.103], [3.946, 4.549, 6.103], [1.982, 7.951, 6.103], [0.018, 4.549, 6.103], [5.91, 7.951, 6.103], [3.946, 11.354, 6.103], [0.018, 11.354, 6.103], [7.838, 13.595, 7.606], [3.91, 13.595, 7.606], [1.945, 3.388, 7.606], [7.838, 6.79, 7.606], [5.874, 3.388, 7.606], [3.91, 6.79, 7.606], [1.945, 10.192, 7.606], [5.874, 10.192, 7.606], [0.004, 2.271, 9.084], [3.933, 2.271, 9.084], [1.968, 5.673, 9.084], [0.004, 9.076, 9.084], [5.897, 5.673, 9.084], [3.933, 9.076, 9.084], [1.968, 12.478, 9.084], [5.897, 12.478, 9.084], [1.964, 1.134, 9.743], [5.893, 1.134, 9.743], [3.929, 4.536, 9.743], [1.964, 7.939, 9.743], [0.0, 4.536, 9.743], [5.893, 7.939, 9.743], [3.929, 11.341, 9.743], [0.0, 11.341, 9.743], [-0.013, 2.313, 11.598], [3.922, 2.243, 11.449], [1.943, 5.672, 11.592], [-0.005, 9.121, 11.478], [5.899, 5.676, 11.601], [3.935, 9.079, 11.562], [1.979, 12.482, 11.539], [5.876, 12.485, 11.53], [1.971, 1.166, 12.173], [5.865, 1.159, 12.183], [3.917, 4.477, 12.204], [1.927, 7.959, 12.179], [-0.006, 4.573, 12.277], [5.93, 7.956, 12.181], [3.93, 11.339, 12.176], [-0.005, 11.375, 12.145], [7.845, -0.018, 13.701], [3.914, 0.036, 13.722], [2.192, 3.244, 13.675], [7.866, 7.138, 13.601], [5.6, 3.258, 13.688], [3.898, 6.787, 13.88], [1.937, 10.237, 13.692], [5.937, 10.275, 13.701], [7.838, 2.304, 15.186], [3.905, 2.256, 15.198], [1.951, 5.729, 15.255], [7.835, 9.163, 15.092], [5.813, 5.706, 15.267], [3.892, 9.065, 15.225], [1.966, 12.513, 15.101], [5.917, 12.482, 15.153], [1.872, 1.101, 15.865], [5.932, 1.103, 15.82], [3.868, 4.555, 16.029], [1.88, 8.027, 15.886], [7.819, 4.601, 14.865], [5.909, 8.02, 15.853], [3.924, 11.356, 15.757], [7.9, 11.423, 15.922], [11.628, 22.448, 18.123], [11.649, 19.784, 17.957], [11.632, 17.03, 17.949], [11.623, 14.282, 18.023], [11.587, 25.173, 17.842], [9.04, 22.286, 17.87], [9.02, 19.628, 18.055], [9.007, 16.985, 17.976], [9.012, 14.263, 17.847], [8.957, 25.048, 17.878], [14.221, 22.354, 17.851], [14.275, 19.666, 18.068], [14.262, 17.018, 17.966], [14.229, 14.3, 17.855], [14.194, 25.117, 18.014], [12.924, 23.812, 20.014], [12.948, 21.069, 20.038], [12.931, 18.346, 20.029], [12.934, 15.642, 19.989], [12.925, 12.909, 19.984], [10.274, 23.82, 19.983], [10.316, 21.049, 20.035], [10.328, 18.33, 20.037], [10.31, 15.622, 19.996], [10.294, 12.874, 19.958], [7.679, 23.72, 19.941], [7.705, 21.073, 20.023], [7.701, 18.306, 20.041], [7.693, 15.586, 19.982], [7.692, 12.919, 19.932], [11.618, 22.426, 22.035], [11.618, 19.704, 22.035], [11.618, 16.982, 22.035], [11.618, 14.26, 22.035], [11.618, 25.148, 22.035], [8.999, 22.426, 22.035], [8.999, 19.704, 22.035], [8.999, 16.982, 22.035], [8.999, 14.26, 22.035], [8.999, 25.148, 22.035], [14.237, 22.426, 22.035], [14.237, 19.704, 22.035], [14.237, 16.982, 22.035], [14.237, 14.26, 22.035], [14.237, 25.148, 22.035], [12.928, 23.787, 23.981], [12.928, 21.065, 23.981], [12.928, 18.343, 23.981], [12.928, 15.621, 23.981], [12.928, 12.899, 23.981], [10.308, 23.787, 23.981], [10.308, 21.065, 23.981], [10.308, 18.343, 23.981], [10.308, 15.621, 23.981], [10.308, 12.899, 23.981], [7.689, 23.787, 23.981], [7.689, 21.065, 23.981], [7.689, 18.343, 23.981], [7.689, 15.621, 23.981], [7.689, 12.899, 23.981]]}, "notes_on_the_results": {"warnings": ["The ceramic's top, from which the height is taken, is at its highest O, and 0.26 Å above the bare face's. Of the atoms in its outer 1 Å, 3 of 8 O have risen by 0.11 to 0.26 Å and 1 of 8 O has sunk by 0.91 Å. The rest have kept their heights within 0.1 Å."]}, "run_times": ["search of a film's placings with PET-MAD (140 atoms): 170 s on 16 vCPUs (Intel Xeon).", "r²SCAN+rVV10 relaxation of a slab, 5 runs (60 to 140 atoms): 52 to 706 s each on 16 vCPUs (AMD EPYC, Intel Xeon).", "r²SCAN+rVV10 levels of a slab (140 atoms): 291 s on 16 vCPUs (AMD EPYC)."]}